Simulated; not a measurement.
{"formula": "Y4Ga3Si", "space_group": "Pmm2", "property": "phonon-limited electrical resistivity", "method": {"name": "An attempt at harmonic phonons and their coupling to the electrons by linear response in r²SCAN, without spin–orbit coupling, and then at the Boltzmann equation, whose result our own script scales to the converged plasma energy", "program": "dft", "known_error": "In our tests it gave 0.35 to 1.6 times the measured resistivities of 37 compounds, and typically 0.85 times."}, "notes": ["The DFT code relaxed the crystal again in r²SCAN, where its volume is the same. Linear response gave its harmonic phonons and their coupling to the electrons, on a mesh that stands for a supercell 12 Å wide. The electrons' smearing of 0.4 eV, with which the phonons were calculated, can hide a weak charge-density wave. For the sums over the Fermi surface, the phonons and their coupling were interpolated onto a much denser mesh.", "By Drude's formula, the resistivity is scaled from the plasma energy on the Fermi surface's mesh to the converged one. The mean free path isn't scaled, and its change with the mesh isn't given. With an eighth of the points on the mesh for the Fermi surface, the resistivity comes out within 1%, and the wire's differs by under 1%. The full mesh's density of states is within 3% of the converged one. The phonons' own mesh wasn't refined. At q = (0, 0, 0.5), q = (0, 0.5, 0.5), q = (0.5, 0, 0.5) and q = (0.5, 0.5, 0.5) in the reciprocal axes of the cell that is given, where a distortion would double the primitive cell, the phonons are merely interpolated, so an instability there could be missed."], "caution": "Some of these results are doubtful; see the notes after them.", "values": {"resistivity_300K_microohm_cm": null}, "structure": {"cell": {"a": 4.006, "b": 4.317, "c": 10.792}, "sites": [["Y", "1a", 0, 0, 0], ["Y", "1b", 0, 0.5, 0.5004], ["Y", "1c", 0.5, 0, 0.2781], ["Y", "1d", 0.5, 0.5, 0.782], ["Ga", "1a", 0, 0, 0.7156], ["Ga", "1b", 0, 0.5, 0.2125], ["Ga", "1c", 0.5, 0, 0.5656], ["Si", "1d", 0.5, 0.5, 0.0667]], "relaxed_in": "r²SCAN", "starting_structure": "a calculated one from the Alexandria database"}, "ground_state": {"method": "r²SCAN", "program": "dft", "energy_above_hull_meV_per_atom": 2, "magnetic_order": "ferromagnetic", "kind_of_order_is_decided_in_this_method": false}, "notes_on_the_results": {"notes": ["No value is given. The ground state has moments, which a run in PBEsol didn't keep, and this calculation is of the crystal without them.", "The run's numbers follow all the same. They may be far off.", "By the Boltzmann equation, phonons give a perfect crystal 55.3 μΩ cm at 300 K, as the inverse of its mean conductivity. It is 33.1 along a, 104 along b and 69.3 along c.", "Carriers, in r²SCAN: a plasma energy of 2.92 eV, 0.73 states per eV per atom at the Fermi level, and a root mean square speed of 0.32 × 10⁶ m/s. The plasma energy is a root mean square over directions. It is 3.84 along a, 2.11 along b and 2.54 along c. The density of states is averaged over much less than 0.1 eV, and a mean over that range differs from it.", "Scattering: λ = 0.37, and λ_tr = 0.42 with each collision counted by how much it turns the current. Half of λ_tr comes from phonons under 15.8 meV. The lifetime, by Drude's formula, is 10.3 fs.", "In μΩ cm, the resistivity is 1207 λ_tr over the square of the plasma energy in eV, times 0.96 for how fully 300 K excites the phonons, and times 0.98 for the rest: the current favours the states that scatter least, and the bands change within kT of the Fermi level. With only the temperature and the phonons' excitation changed, as in Ziman's formula, it rises by 0.360% per K at 300 K, and falls to 8.85 μΩ cm at 77 K, where that formula errs high. Half of the resistivity at 77 K comes from phonons under 14.6 meV.", "The mean free path, weighted by the current, is 3.99 nm. A square wire 8 nm wide along a, the best of three directions at right angles, would have 41.2 μΩ cm, if its walls scatter every electron diffusely. Wires in other directions may differ: in our two tests on cubic metals, they gave up to 7% more in NiAl, and about twice as much in ReO₃.", "The remaining notes are on the crystal's structure and ground state.", "The magnetic order is undecided, since the lowest states are too close to rank with confidence. DFT often gives a metal weak moments that the real one lacks, so this one's may not be real."]}, "run_times": {"this_property": ["r²SCAN single point, 2 runs (8 atoms): 14 s (60 k-points) and 46 s (486 k-points) on 4 vCPUs (Intel Xeon).", "r²SCAN relaxation (8 atoms, 210 k-points, 5 steps): 14 s on 16 vCPUs (Intel Xeon).", "r²SCAN DFPT electron–phonon coupling with its ground state, Boltzmann resistivity and Eliashberg equations (8 atoms, 216 k-points, 8-point q-mesh, 4,096-point fine k- and q-mesh): 41 min on 60 vCPUs (Intel Xeon).", "Together these used 41 vCPU-hours."]}}